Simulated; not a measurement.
{"formula": "Er5S7", "space_group": "C2/m", "property": "electric field gradients and quadrupole couplings", "method": {"name": "r²SCAN", "program": "our DFT code", "known_error": "In our tests on 74 crystals, 83 quadrupole couplings of various elements lay typically 10% from the measured ones, and within 25% four times in five, though small ones can be far off."}, "notes": ["The gradients are for atoms at rest. Vzz is the tensor's principal value of largest size. A coupling is the size of eQVzz/h, for the isotope's tabulated quadrupole moment Q (Stone, IAEA, INDC(NDS)-0833, 2021). A site's number counts its element's sites in the structure's order.", "In our tests on five metals of lanthanides with 4f in the core, each relaxed in both codes, our DFT code's and VASP's gradients at atoms other than the lanthanide and Pt differed by up to a quarter, and small ones and their asymmetries by more.", "Any hyperfine field from the 4f moments of Er is left out.", "The remaining notes are on the crystal's structure and ground state.", "Er is calculated as trivalent, with its 4f electrons held in the core, so their moment and levels are left out. Its PAW file is pslibrary's, regenerated with an added f projector that was set by agreement with VASP."], "caution": "Some of these results are doubtful; see the notes after them.", "values": {"sites": {"Er1": {"Vzz_1e21_V_per_m2": null}, "Er2": {"Vzz_1e21_V_per_m2": null}, "Er3": {"Vzz_1e21_V_per_m2": null}, "S1": {"Vzz_1e21_V_per_m2": -1.14, "asymmetry": 0.53, "Vzz_axis": "at 78° to its shortest bond (to Er)", "isotope": "33S", "quadrupole_coupling_size_MHz": 1.92, "highest_NQR_line_MHz": 1.0}, "S2": {"Vzz_1e21_V_per_m2": 1.97, "asymmetry": 0.9, "Vzz_axis": "at 83° to its shortest bond (to Er)", "isotope": "33S", "quadrupole_coupling_size_MHz": 3.31, "highest_NQR_line_MHz": 1.86}, "S3": {"Vzz_1e21_V_per_m2": -2.43, "asymmetry": 0.11, "Vzz_axis": "at 63° to its shortest bond (to Er)", "isotope": "33S", "quadrupole_coupling_size_MHz": 4.08, "highest_NQR_line_MHz": 2.04}, "S4": {"Vzz_1e21_V_per_m2": -1.49, "asymmetry": 0.03, "Vzz_axis": "towards a neighbouring Er", "isotope": "33S", "quadrupole_coupling_size_MHz": 2.5, "highest_NQR_line_MHz": 1.25}}}, "structure": {"cell": {"a": 12.677, "b": 3.757, "c": 11.484, "beta": 104.56}, "sites": [["Er", "2a", 0, 0, 0], ["Er", "4i", 0.1117, 0, 0.4215], ["Er", "4i", 0.2999, 0, 0.1873], ["S", "2d", 0, 0.5, 0.5], ["S", "4i", 0.0414, 0, 0.7851], ["S", "4i", 0.2591, 0, 0.6469], ["S", "4i", 0.3412, 0, 0.9485]], "relaxed_in": "r²SCAN", "starting_structure": "a calculated one from the Materials Project"}, "ground_state": {"method": "r²SCAN", "program": "our DFT code", "energy_above_hull_meV_per_atom": 6, "magnetic_order_without_4f_moments": "none"}, "notes_on_the_results": {"notes": ["In 10²¹ V/m², Vzz comes out as −8.33 (asymmetry 0.04) at Er1, +2.62 (asymmetry 0.51) at Er2 and +11.6 (asymmetry 0.85) at Er3. That isn't given as a value, since the 4f electrons are frozen as a round shell, which leaves out their own gradient.", "By Löwdin's projections, S2's p orbital along the axis of Vzz holds 1.58 electrons, and the two across it 1.61 each on average; S3's p orbital along the axis of Vzz holds 1.64 electrons, and the two across it 1.58 each on average; S4's p orbital along the axis of Vzz holds 1.62 electrons, and the two across it 1.57 each on average. These counts move charge from anions to cations, so they compare only between sites with like neighbours, and to about 0.03 electron. In our tests an imbalance of under 0.2 electron followed the gradient poorly.", "Where the asymmetry is near 1, Vzz's sign and axis say little."]}, "run_times": {"this_property": ["Our DFT code, r²SCAN single point with electric field gradients, 2 runs (12 atoms): 11 s (400 k-points) and 15 s (750 k-points) on 16 vCPUs (AMD EPYC).", "Our DFT code, r²SCAN single point (12 atoms, 400 k-points): 20 s on 16 vCPUs (AMD EPYC).", "Together these used 12 vCPU-minutes."]}}